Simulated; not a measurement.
{"formula": "BaSrCdAsP", "space_group": "Cmc2_1", "property": "effective masses", "method": {"name": "r²SCAN+rVV10 without spin–orbit coupling or phonons, as the bare bands' conductivity masses, averaged over each edge's carriers at 300 K", "program": "The DFT code and BoltzTraP2 26.3.1", "known_error": "In our tests against HSE06 with spin–orbit coupling, r²SCAN's mean masses were 8% off for the electrons of 12 semiconductors and 13% off for the holes of nine, which were mostly too light."}, "notes": ["A carrier's mass is the harmonic mean over directions.", "The distance to the next band is the least at one k-point, among the states within 0.1 eV of the edge.", "The remaining notes are on the crystal's structure and ground state.", "The gap in r²SCAN+rVV10 is typically 20 to 30% too narrow, by our tests."], "values": {"electron_mass_mₑ": 0.24, "electron_masses_by_direction_mₑ": {"along c": 0.22, "along a": 0.24, "along b": 0.27}, "electron_density_of_states_mass_mₑ": 0.24, "effective_density_of_conduction_states_at_300_K_per_cm3": 2.9e+18, "conduction_bottom_at": "Γ", "distance_to_the_next_conduction_band_eV": 0.36, "hole_mass_mₑ": 0.51, "hole_masses_by_direction_mₑ": {"along a": 0.3, "along b": 0.63, "along c": 1.0}, "hole_density_of_states_mass_mₑ": 0.55, "effective_density_of_valence_states_at_300_K_per_cm3": 1e+19, "valence_top_at": "Γ", "distance_to_the_next_valence_band_eV": 0.03}, "structure": {"cell": {"a": 4.48, "b": 17.559, "c": 7.383}, "sites": [["Ba", "4a", 0, 0.1988, 0], ["Sr", "4a", 0, 0.0297, 0.3131], ["Cd", "4a", 0, 0.407, 0.1583], ["As", "4a", 0, 0.1691, 0.5599], ["P", "4a", 0, 0.4439, 0.5201]], "relaxed_in": "r²SCAN+rVV10", "starting_structure": "a calculated one from the Open Quantum Materials Database"}, "ground_state": {"method": "r²SCAN+rVV10", "program": "dft", "energy_above_hull_meV_per_atom": 4, "magnetic_order": "none"}, "run_times": {"this_property": ["r²SCAN+rVV10 single point with band energies (10 atoms, 36 k-points, bands at 42 k-points): 37 s on 4 vCPUs (Intel Xeon).", "r²SCAN+rVV10 single point with band energies, 5 runs (10 atoms, 36 k-points): from 8 s (bands at 225 k-points) to 35 s (bands at 320 k-points) on 16 vCPUs, summing to 88 s.", "BoltzTraP2, band interpolation and Boltzmann transport (10 atoms, 6 bands, 443 irreducible k-points): 17 s on 4 vCPUs (AMD EPYC).", "Together these used 27 vCPU-minutes."]}}